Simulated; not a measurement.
{"formula": "Li2Nd2Si3", "space_group": "Cmcm", "property": "Bader charges", "method": {"name": "r²SCAN, with Bader's analysis of the density", "program": "our DFT code", "known_error": "In our tests on ten compounds of lanthanides with 4f in the core, our DFT code's charge on the lanthanide was 0.03 to 0.08 e higher than VASP's, and no other element's differed by more."}, "notes": ["Sites are numbered by element in the order of the structure's list, and are given only where an element's atoms differ by 0.05 e or more.", "A Bader charge is not an oxidation state: in a salt it's usually smaller, and in an alloy it also counts how the atoms share the space.", "Our own script averages the atoms' charges, and gives any maximum of the density on a bond between two like atoms of a non-metal or metalloid to those atoms.", "Electrons between the atoms, as in an electride, count as an atom's unless the density has a maximum there.", "The remaining notes are on the crystal's structure and ground state.", "Nd is calculated as trivalent, with its 4f electrons held in the core, so their moment and levels are left out. Its PAW file is pslibrary's, regenerated with an added f projector that was set by agreement with VASP."], "structure": {"cell": {"a": 4.412, "b": 18.525, "c": 6.825}, "sites": [["Li", "8f", 0, 0.1887, 0.0605], ["Nd", "4c", 0, 0.3416, 0.25], ["Nd", "4c", 0, 0.5525, 0.25], ["Si", "4c", 0, 0.7197, 0.25], ["Si", "8f", 0, 0.0574, 0.5759]], "relaxed_in": "r²SCAN", "starting_structure": "a calculated one from the Materials Project"}, "values": {"mean_charges_e": {"Li": 0.83, "Nd": 1.41, "Si": -1.49}, "charges_of_unlike_sites_e": {"Nd1": 1.38, "Nd2": 1.44, "Si1": -2.24, "Si2": -1.12}, "mean_basin_volumes_Å3": {"Li": 3.5, "Nd": 21.6, "Si": 29.8}}, "ground_state": {"method": "r²SCAN", "program": "our DFT code", "energy_above_hull_meV_per_atom": 0, "magnetic_order_without_4f_moments": "none"}, "run_times": {"this_property": ["Our DFT code, r²SCAN single point with Bader charges (14 atoms, 360 k-points): 10 s on 16 vCPUs (AMD EPYC)."]}}